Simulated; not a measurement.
{"formula": "Tl2CaMnCl6", "space_group": "R-3", "property": "relaxed structure and formation energy", "method": {"name": "r²SCAN+U+rVV10 (U = 1.7 eV on Mn)", "program": "our DFT code", "known_error": "On oxides and halides with a U in our tests, it missed measured formation enthalpies by 0.03 eV per atom and volumes by 2% on average. Its competing phases and elements may have used any of our builds. Put on one zero, their energies agreed within 0.13 meV per atom in nine of ten, but about one magnetic run in fifty ended in another state."}, "notes": ["A learned potential took the relaxation's first steps, and DFT finished it. No distortion of lower symmetry was looked for, except any that an order of spins or orbitals brings, so the crystal may be unstable against one.", "The values with spin–orbit coupling rest on a further run, with no atom moved and the spins started along c. All the others leave it out. In our tests on six compounds, our DFT code and VASP differed by 0.01 eV per atom on average in the coupling's effect on the formation energy.", "The hull is built from a list of measured and predicted phases of these elements, in the same method. Most of those were relaxed by a learned potential and then loosely by DFT, which in a few left the potential's cell as it was.", "The energies of the metals with a U, and of O₂, F₂ and Cl₂, each have a shift that is fitted to measured formation enthalpies.", "Through its 9 Cl, Tl shares faces with 1 Ca and 1 Mn, edges with 6 Tl, 3 Ca and 3 Mn, and corners with 6 Tl. Through its 6 Cl, Ca shares faces with 2 Tl, edges with 6 Tl, and corners with 6 Mn. Through its 6 Cl, Mn shares faces with 2 Tl, edges with 6 Tl, and corners with 6 Ca.", "The formation energy is relative to hcp Tl, fcc Ca, Mn's fitted energy and Cl₂'s fitted energy.", "Our list of phases has no other structure of this formula, so none was compared.", "Its gap is called direct or indirect in the zone of the magnetic cell, which is twice as large as the crystal's primitive cell and folds its bands.", "In our tests on five chlorides and bromides, the gap in r²SCAN with a U was up to 1.5 eV too narrow.", "With spin–orbit coupling a gap in r²SCAN+U+rVV10 is usually too narrow, so it needn't be nearer the real one than the gap without.", "r²SCAN+U+rVV10 can choose the wrong magnetic order, or give one to a crystal that really has none."], "values": {"formation_energy_eV_per_atom": -1.783, "energy_above_hull_meV_per_atom": 19, "band_gap_eV": 4.42, "gap_is_direct": false, "least_direct_gap_eV": 4.44, "density_g_per_cm3": 4.44, "volume_Å3_per_atom": 26.8, "magnetic_order": "antiferromagnetic", "kind_of_order_is_decided_in_this_method": true, "net_moment_μB_per_formula_unit": 0.0, "formation_energy_with_spin_orbit_eV_per_atom": -1.745, "band_gap_with_spin_orbit_eV": 4.08, "dimensions_of_bonding": 3, "is_polar": false, "nearest_neighbours_Å": {"Mn–Cl": 2.52, "Ca–Cl": 2.69, "Tl–Cl": 3.19}, "neighbours": {"Tl": "9 Cl (3 at 3.19, 3 at 3.48 and 3 at 3.74 Å) [3 more Cl at 4.14 Å]", "Ca": "6 Cl at 2.69 Å [CaCl₆ octahedron, angles 87 to 93°]", "Mn": "6 Cl at 2.52 Å [MnCl₆ octahedron]", "Cl": "1 Mn at 2.52 Å, 1 Ca at 2.69 Å and 3 Tl (1 at 3.19, 1 at 3.48 and 1 at 3.74 Å)"}, "lowest_mixture_of_other_formulas": [{"formula": "TlCaCl3", "space_group": "Cmcm", "share_of_atoms": 0.5, "formation_energy_eV_per_atom": -2.124, "structure_is_from": "the Materials Project"}, {"formula": "TlMnCl3", "space_group": "Pnma", "share_of_atoms": 0.5, "formation_energy_eV_per_atom": -1.48, "structure_is_from": "the Materials Project"}], "energy_above_that_mixture_meV_per_atom": 19}, "structure": {"cell": {"a": 7.323, "c": 17.309}, "sites": [["Tl", "6c", 0, 0, 0.2566], ["Ca", "3a", 0, 0, 0], ["Mn", "3b", 0, 0, 0.5], ["Cl", "18f", 0.0146, 0.442, 0.2491]], "relaxed_in": "r²SCAN+U+rVV10 (U = 1.7 eV on Mn)", "before_relaxation": {"source": "a calculated one from the Alexandria database", "space_group": "R-3", "cell": {"a": 7.412, "c": 17.688}, "sites": [["Tl", "6c", 0, 0, 0.262], ["Ca", "3a", 0, 0, 0], ["Mn", "3b", 0, 0, 0.5], ["Cl", "18f", 0.0168, 0.4449, 0.2489]]}}, "notes_on_the_results": {"notes": ["The spins lie 7.2 Å or more apart and hardly couple, so they would be paramagnetic at all but the lowest temperatures.", "Occupations of the d shells' natural orbitals, out of 1 for each spin, with U = 1.7 eV on Mn: Mn, majority 1.00 × 3, 0.99 × 2 and minority 0.09 × 2, 0.03 × 3."]}, "run_times": {"relaxation_and_ground_state": ["The learned potential PET-OMat, first guess at the structure, which DFT may not use (10 atoms): 13 s on 4 vCPUs (AMD EPYC).", "Our DFT code, r²SCAN+U+rVV10 single point, 3 runs (10 atoms, spin-polarised): from 12 s (50 k-points) to 14 s (4×4×4 k-mesh, light settings) on 4 vCPUs (Intel Xeon), summing to 38 s.", "Our DFT code, r²SCAN+U+rVV10 single point, 3 runs (20 atoms, spin-polarised, light settings): from 4 s (25 k-points) to 15 s (32 k-points) on 16 vCPUs, summing to 32 s.", "Our DFT code, r²SCAN+U+rVV10 relaxation, 3 runs (spin-polarised): from 7 s (10 atoms, 50 k-points, 6 steps) to 15 s (10 atoms, 162 k-points, 2 steps) on 16 vCPUs, summing to 36 s.", "Our DFT code, r²SCAN+U+rVV10 single point with band energies, 3 runs (20 atoms, spin-polarised): from 10 s (81 k-points, bands at 25 k-points) to 47 s (81 k-points, bands at 33 k-points) on 16 vCPUs, summing to 74 s.", "Our DFT code, r²SCAN+U+rVV10+SOC single point with band energies, 2 runs (20 atoms, 16 k-points): 16 s (with a search for the band edges over many further k-points) and 18 s (bands at 8 k-points) on 16 vCPUs (AMD EPYC).", "Together these used 50 vCPU-minutes."]}}